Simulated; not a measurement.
{"material": "amorphous Sn₃₈Zn₃₂In₃₀ oxide", "family": "amorphous oxide semiconductors", "design": {"base": "In", "second": "Zn", "second_percent": 32, "third": "Sn", "third_percent": 38, "fourth": null, "fourth_percent": 0}, "nominal_atomic_percent": {"In": 11.86, "O": 60.47, "Sn": 15.02, "Zn": 12.65}, "method": "One cell of this glass, which learned potentials quenched from the melt and DFT then relaxed. One cell's values scatter about the glass's. Springs kept the hot anions from pairing. So fast a quench leaves more disorder than a real glass has, and the composition may really crystallise or unmix. VASP then calculated the cells in r²SCAN+rVV10 at one k-point, without spin. A cell counts as relaxed if no force is over 0.15 eV/Å. A learned potential proposes how the ions follow a strain or a field, and directions in which it slides are pinned. That can leave one cell's modulus a fifth too high. The moduli are Voigt's averages, an upper bound. Neighbours are counted within 1.32 times the cation's usual distance to its three nearest anions, and their means are over the cations. The mean bond length averages each kind of bond's median. The formation energy is from the elements' crystals and molecules, whose runs had their own cutoff and k-meshes, with no correction. The electrons' responses are plain r²SCAN's. ε∞ is from our DFT code, by perturbation theory on a 3×3×3 mesh, with the cells as VASP had relaxed them. The ions' part of κ is VASP's, with Born charges from a finite field at one k-point. The spectrum is VASP's, of independent electrons on a 3×3×3 mesh, with the empty bands raised by HSE06's shift. Tauc's line is fitted where α is 30,000 to 200,000 per cm, and no gap is given where it ends well below the cells' lowest transitions. The index is at 633 nm, from our DFT code's ε∞, with that spectrum's dispersion.", "check_against_measurements": {"summary": "Against measurements on dense films and bulk glasses of oxides and oxynitrides, this method's mean error, and its root-mean-square error in a change, were: density 1% low and 5% (45 cases); Young's modulus 18% low and 21% (29 cases); index 1% high and 3% (34 cases); dielectric constant κ 3% low and 37% (76 cases); Tauc gap 13% low and 23% (31 cases, and 1 with no value). Over amorphous materials of all sorts, they were 1% high and 2% for 50 bond lengths, and 1% high and 13% for 53 coordination numbers. No formation energy or thermal conductivity was compared. Those cases had ε∞ from VASP's finite field at one k-point, so the index and κ with our DFT code's ε∞ haven't been compared with measurements.", "properties": {"density": {"bar": "met", "least_change_taken_as_resolved": "12%"}, "Young's modulus": {"bar": "missed, with an error in a change of 21% (23% among films), against a bar of 11% and 64% for predicting no change", "least_change_taken_as_resolved": "26%"}, "refractive index": {"bar": "missed, with an error in a change of 4.1% among films, against a bar of 3.5% and 19% for predicting no change", "least_change_taken_as_resolved": "7%"}, "dielectric constant κ": {"bar": "missed, with an error in a change of 37% (45% among films), against a bar of 15% and 90% for predicting no change", "least_change_taken_as_resolved": "57%"}, "mean bond length": {"bar": "missed, with an error in a change of 2.7% among films, against a bar of 2% and 22% for predicting no change", "least_change_taken_as_resolved": "4%"}, "mean coordination number": {"bar": "missed, with an error in a change of 13% (15% among films), against a bar of 10% and 69% for predicting no change", "least_change_taken_as_resolved": "17%"}}}, "atoms_in_the_cell": {"In": 12, "O": 61, "Sn": 15, "Zn": 13}, "density_g_per_cm3": 6.475, "youngs_modulus_gpa": 111.846, "mean_coordination": 5.35, "mean_bond_length_angstrom": 2.074, "formation_energy_ev_per_atom": -1.721, "static_dielectric_constant": 15.259, "refractive_index": 2.142, "bulk_modulus_gpa": 107.39, "shear_modulus_gpa": 42.161, "electronic_dielectric_constant": 4.342, "hse06_gap_between_levels_at_gamma_ev": 2.165, "failures": [], "structure_from_the_learned_potential": {"cubic_cell_side_angstrom": 10.869, "positions_angstrom": {"In": [[3.716, 2.264, 8.759], [6.04, 3.522, 0.843], [2.854, 7.558, 7.954], [1.768, 7.701, 4.549], [8.711, 10.434, 8.545], [9.676, 10.657, 1.575], [6.383, 6.897, 1.896], [1.006, 7.273, 0.74], [9.219, 2.143, 6.751], [5.865, 2.211, 5.923], [7.406, 9.757, 5.658], [0.339, 2.519, 3.863]], "O": [[10.3, 0.719, 3.3], [4.686, 6.189, 3.296], [5.146, 3.342, 7.567], [5.788, 5.726, 5.912], [0.512, 9.023, 6.267], [7.028, 7.565, 10.796], [5.33, 1.524, 1.346], [8.297, 5.443, 4.538], [4.021, 3.439, 5.165], [6.826, 10.753, 7.577], [3.512, 0.905, 3.341], [2.294, 8.344, 9.872], [1.06, 6.534, 7.553], [8.309, 7.511, 6.19], [0.975, 0.202, 8.816], [10.563, 8.925, 0.813], [9.284, 0.059, 6.371], [8.593, 7.283, 2.036], [6.915, 4.884, 2.143], [2.568, 0.108, 1.016], [3.634, 8.762, 4.222], [9.434, 8.459, 8.649], [3.259, 6.627, 5.857], [4.811, 3.609, 10.051], [3.063, 9.414, 7.163], [9.147, 1.547, 8.853], [6.414, 0.494, 4.756], [1.514, 6.403, 2.864], [2.55, 4.015, 7.751], [10.59, 6.937, 4.903], [9.024, 9.34, 4.304], [6.46, 2.974, 3.972], [10.144, 4.222, 2.556], [7.331, 5.703, 8.47], [4.095, 0.28, 9.307], [1.173, 9.475, 3.568], [1.561, 2.883, 2.239], [6.698, 7.904, 3.867], [10.378, 1.307, 0.405], [7.657, 3.751, 10.301], [7.548, 3.402, 6.825], [10.125, 6.436, 10.527], [1.025, 4.192, 5.121], [4.678, 6.432, 0.442], [2.246, 2.369, 10.317], [4.204, 1.02, 6.681], [5.655, 8.744, 6.323], [5.067, 9.318, 1.409], [8.303, 9.991, 10.569], [7.929, 2.366, 1.885], [7.643, 10.482, 2.192], [1.205, 0.943, 5.475], [0.179, 2.757, 7.582], [5.016, 8.581, 9.134], [4.216, 6.035, 8.443], [10.48, 3.73, 10.209], [2.715, 8.239, 1.559], [2.011, 5.432, 0.37], [4.095, 3.819, 1.894], [9.315, 2.809, 4.76], [9.698, 5.391, 7.332]], "Sn": [[3.007, 9.897, 2.683], [8.283, 3.839, 3.281], [3.192, 1.999, 1.492], [4.074, 4.844, 6.693], [7.745, 5.452, 6.503], [0.313, 1.955, 9.515], [0.747, 4.563, 7.041], [10.201, 7.504, 7.032], [8.978, 8.006, 10.818], [8.716, 7.401, 4.01], [5.014, 7.445, 4.899], [4.866, 10.143, 7.695], [10.683, 10.372, 4.826], [4.052, 8.289, 0.049], [6.6, 1.136, 2.881]], "Zn": [[6.051, 6.934, 9.142], [0.22, 5.357, 3.792], [1.58, 10.618, 7.072], [8.871, 2.449, 0.09], [0.642, 4.065, 0.953], [2.331, 10.458, 10.028], [6.652, 9.892, 0.62], [4.953, 4.261, 3.635], [3.084, 1.557, 5.13], [3.198, 5.703, 2.031], [3.561, 5.087, 10.127], [6.534, 3.837, 8.774], [9.115, 5.053, 9.603]]}}, "structure_relaxed_by_dft": {"cubic_cell_side_angstrom": 10.853, "positions_angstrom": {"In": [[3.706, 2.258, 8.742], [6.022, 3.523, 0.834], [2.839, 7.552, 7.934], [1.769, 7.692, 4.538], [8.709, 10.427, 8.536], [9.646, 10.644, 1.584], [6.378, 6.879, 1.895], [0.998, 7.266, 0.741], [9.21, 2.144, 6.744], [5.869, 2.199, 5.925], [7.41, 9.737, 5.652], [0.343, 2.512, 3.859]], "O": [[10.292, 0.722, 3.298], [4.683, 6.18, 3.29], [5.138, 3.335, 7.553], [5.781, 5.72, 5.905], [0.525, 9.002, 6.258], [7.013, 7.556, 10.787], [5.321, 1.51, 1.316], [8.273, 5.436, 4.528], [4.004, 3.435, 5.163], [6.819, 10.762, 7.567], [3.545, 0.907, 3.329], [2.286, 8.333, 9.852], [1.059, 6.516, 7.554], [8.299, 7.509, 6.185], [0.939, 0.185, 8.804], [10.547, 8.918, 0.82], [9.283, 0.054, 6.363], [8.593, 7.269, 2.025], [6.911, 4.875, 2.134], [2.546, 0.106, 1.019], [3.646, 8.748, 4.213], [9.423, 8.447, 8.637], [3.25, 6.615, 5.847], [4.788, 3.597, 10.033], [3.065, 9.404, 7.147], [9.118, 1.559, 8.842], [6.414, 0.485, 4.755], [1.513, 6.394, 2.855], [2.55, 4.011, 7.76], [10.578, 6.921, 4.898], [9.027, 9.323, 4.289], [6.441, 2.967, 3.974], [10.122, 4.214, 2.544], [7.319, 5.697, 8.458], [4.072, 0.277, 9.295], [1.188, 9.471, 3.558], [1.559, 2.873, 2.233], [6.697, 7.891, 3.857], [10.359, 1.298, 0.407], [7.637, 3.752, 10.292], [7.541, 3.402, 6.815], [10.115, 6.432, 10.507], [1.024, 4.175, 5.12], [4.679, 6.418, 0.443], [2.236, 2.359, 10.297], [4.201, 1.014, 6.671], [5.658, 8.729, 6.323], [5.034, 9.328, 1.421], [8.28, 9.984, 10.549], [7.911, 2.348, 1.892], [7.613, 10.461, 2.195], [1.213, 0.943, 5.468], [0.197, 2.733, 7.568], [5.026, 8.59, 9.137], [4.214, 6.038, 8.427], [10.469, 3.732, 10.179], [2.707, 8.221, 1.556], [2.004, 5.432, 0.357], [4.091, 3.811, 1.892], [9.296, 2.801, 4.752], [9.683, 5.374, 7.319]], "Sn": [[3.031, 9.882, 2.672], [8.267, 3.828, 3.278], [3.183, 1.995, 1.475], [4.066, 4.839, 6.685], [7.735, 5.451, 6.494], [0.303, 1.948, 9.508], [0.744, 4.547, 7.04], [10.191, 7.493, 7.025], [8.96, 8.0, 10.803], [8.712, 7.386, 3.997], [5.015, 7.433, 4.895], [4.866, 10.132, 7.688], [10.681, 10.355, 4.818], [4.046, 8.274, 0.051], [6.562, 1.128, 2.876]], "Zn": [[6.039, 6.927, 9.13], [0.225, 5.343, 3.781], [1.587, 10.614, 7.068], [8.848, 2.447, 0.095], [0.637, 4.068, 0.949], [2.298, 10.425, 10.019], [6.619, 9.9, 0.607], [4.942, 4.258, 3.635], [3.089, 1.56, 5.117], [3.196, 5.693, 2.023], [3.544, 5.077, 10.098], [6.535, 3.819, 8.753], [9.098, 5.048, 9.587]]}}, "run_times": ["r²SCAN response to a field in our DFT code, 4 runs (99 to 101 atoms): 28 to 36 s each on one H100."]}